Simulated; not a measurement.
{"formula": "Y3Co4B4N3", "space_group": "I4/mmm", "property": "optical response and colour of a metal", "method": {"name": "r²SCAN", "program": "dft", "known_error": "In our tests on 21 metals, its reflectance near 633 nm missed the measured one by 4 percentage points in the median, but by 19 to 28 in copper, TiN and AuAl₂, and in an earlier test by 38 in VN."}, "notes": ["The spectrum is that of independent particles, without local fields or spin–orbit coupling. The free electrons' damping isn't calculated, but taken as 0.1 eV. The transitions between bands are smeared by 0.1 eV, and their lifetimes, which would smooth peaks and dips, are left out.", "A reflectance is a flat surface's at normal incidence, and the colour is that of its mirror reflection in daylight. They and ε are means over polarisations. The film is free-standing and has that mean ε, and the sunlight is AM1.5G. The sphere is far smaller than the wavelength, and a value for a range is a mean over photon energy.", "The lowest plasmon is taken as the first energy at which ε₁ rises through zero with an ε₂ under 2, or under 5 if that zero is sharp. The strongest peak of energy loss can lie far higher. Over 8 eV ε₁ often grazes zero, so the plasmon can be many eV wide, and another zero could have counted. Its energy hasn't been tested against measurement."], "values": {"unscreened_plasma_energy_of_free_electrons_eV": 2.3, "least_unscreened_plasma_energy_over_polarisations_eV": 1.48, "polarisation_of_plasmon_and_onset": "across c", "lowest_plasmon_eV": 14.4, "interband_onset_eV": null, "reflectance_percent": {"450 nm": 42, "550 nm": 43, "633 nm": 46, "650 nm": 47}, "permittivity_at_633_nm": {"ε1": 2.9, "ε2": 14}, "interband_ε2": {"0.5 eV": 22, "0.75 eV": 22, "1 eV": 29, "1.25 eV": 31, "1.5 eV": 22, "2 eV": 14, "3 eV": 12, "5 eV": 5.0}, "colour_CIELAB": {"L*": 72, "a*": 0, "b*": 2, "C*": 2}, "sunlight_absorbed_by_an_opaque_piece_percent": 50, "daylight_through_a_10_nm_film_percent": 31, "width_of_hyperbolic_range_eV": 0.0, "absorption_of_a_small_sphere_in_water_um2_per_um3": {"400 to 700 nm": 18, "700 to 1350 nm": 5.5}, "mean_interband_ε2_from_800_to_2500_nm": 26}, "structure": {"cell": {"a": 3.466, "c": 25.137}, "sites": [["Y", "2a", 0, 0, 0], ["Y", "4e", 0, 0, 0.3001], ["Co", "8g", 0, 0.5, 0.1017], ["B", "4e", 0, 0, 0.1457], ["B", "4e", 0, 0, 0.4405], ["N", "2b", 0, 0, 0.5], ["N", "4e", 0, 0, 0.2061]], "relaxed_in": "r²SCAN", "starting_structure": "a calculated one, made by putting other elements into a structure from the Materials Project or the Crystallography Open Database and relaxing it with the learned potential PET-OMat"}, "ground_state": {"method": "r²SCAN", "program": "dft", "energy_above_hull_meV_per_atom": 34, "magnetic_order": "none"}, "notes_on_the_results": {"notes": ["The free electrons' plasma energy is 2.30 eV (2.6 across c and 1.5 along c). The plasmon is given for light polarised across c, where the crystal conducts best. That polarisation's ε₁ first rises through zero at 0.43 eV, but with an ε₂ of 23 that is too damped to count as a plasmon. The lowest zero that is sharp, or has little loss, is the plasmon at 14.40 eV.", "Up to 8 eV, the mean ε₂ of the transitions between bands has local peaks of 32 at 1.2 eV and 7.1 at 6.7 eV. For light polarised across c, the ε₂ of the transitions between bands is already over 1 at 0.3 eV, the lowest energy that is looked at, so no onset is given. A clear window, in which it stays under 1 just above the plasmon, is looked for only where the plasmon lies under 5 eV.", "Between 0.5 and 5 eV, a small sphere of it in water absorbs with its most prominent peak at 4.36 eV, where its cross-section for each volume is 51 μm² per μm³ and ε is −1.3 + 5.5i for the polarisation that absorbs most. The sphere's plasmon needs ε₁ near −3.5 and a small ε₂.", "From 3.03 eV to 4.55 eV, ε₁ is negative for one polarisation and positive for another, and that is the widest of several such stretches. But to count as hyperbolic it has to be larger in size than ε₂ in both, and no such range is 0.05 eV wide. Within that stretch it comes nearest at 3.64 eV, where ε is 2.1 + 6.8i across c and −4.2 + 10i along c."]}, "run_times": {"this_property": ["r²SCAN single point with independent-particle optics (14 atoms, 400 k-points, 100-point k-mesh for the optics, 152 bands, k·p interpolation between the k-points): 67 s on 4 vCPUs (AMD EPYC)."]}}